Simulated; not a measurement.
{"material": "amorphous Ge₄₉Sb₁₈Se₃₃", "family": "selector and phase-change alloys", "design": {"base": "Ge", "second": "Sb", "second_percent": 18, "third": "Se", "third_percent": 33, "fourth": null, "fourth_percent": 0}, "nominal_atomic_percent": {"Ge": 49.0, "Sb": 18.0, "Se": 33.0}, "method": "One cell of this glass, which learned potentials quenched from the melt and DFT then relaxed. One cell's values scatter about the glass's. The melts were cooled under a load, which was chosen to bring six trial glasses near their measured densities. So fast a quench leaves more disorder than a real glass has, and the composition may really crystallise or unmix. The cells were relaxed in r²SCAN+rVV10 at one k-point, without spin, first by VASP and then more tightly by our DFT code, which moved this cell's atoms by up to 0.54 Å. The density, the neighbours, the spectrum and HSE06's levels are our DFT code's, of the cells as it left them. The moduli, the formation energy and any dielectric constant are VASP's, of the cells as VASP had left them. A cell counts as relaxed if no force is over 0.15 eV/Å. A learned potential proposes how the ions follow a strain or a field, and directions in which it slides are pinned. That can leave one cell's modulus a fifth too high. The moduli are Voigt's averages, an upper bound. Neighbours are counted within 0.4 Å of the sum of their covalent radii but not across four-membered rings, and their means are over the atoms. The mean bond length averages each kind of bond's median. The formation energy is from the elements' crystals and molecules, whose runs had their own cutoff and k-meshes, with no correction. The electrons' responses are plain r²SCAN's. The spectrum is our DFT code's, of independent electrons on a 2×2×2 mesh, with the empty bands raised by HSE06's shift. Tauc's line is fitted where α is 100,000 to 400,000 per cm. The index is at 1550 nm, from that spectrum alone. The index leaves out the defects' absorption, below the Tauc gap or under 0.25 eV in r²SCAN. A nearly gapless cell's index can be a fifth from the others'. In plain r²SCAN this cell's gap is 0.40 eV at Γ, but 0.02 eV on the spectrum's mesh, so a gap at Γ overstates its band gap.", "check_against_measurements": {"summary": "Against measurements on chalcogenide films and glasses, this method's mean error, and its root-mean-square error in a change, were: density 3% low and 4% (32 cases, and 1 with no value); Young's modulus 14% low and 20% (32 cases); index 7% high and 11% (18 cases); dielectric constant κ 4% high and 24% (8 cases, and 2 with no value); Tauc gap 22% low and 29% (27 cases). Over amorphous materials of all sorts, they were 1% high and 2% for 50 bond lengths, and 1% high and 13% for 53 coordination numbers. Between like materials the Tauc gap did no better than predicting no change. There were too few cases to judge dielectric constant κ. No formation energy or thermal conductivity was compared. The check didn't have our DFT code's relaxation, spectra and levels, so the errors with those are untested.", "properties": {"density": {"bar": "met", "least_change_taken_as_resolved": "10%"}, "Young's modulus": {"bar": "missed, with an error in a change of 20%, against a bar of 13% and 44% for predicting no change", "least_change_taken_as_resolved": "22%"}, "refractive index": {"bar": "missed, with an error in a change of 11%, against a bar of 3.5% and 22% for predicting no change", "least_change_taken_as_resolved": "13%"}, "mean bond length": {"bar": "missed, with an error in a change of 2.7% among films, against a bar of 2% and 22% for predicting no change", "least_change_taken_as_resolved": "4%"}, "mean coordination number": {"bar": "missed, with an error in a change of 13% (15% among films), against a bar of 10% and 69% for predicting no change", "least_change_taken_as_resolved": "17%"}}, "failed": {"Tauc gap, between like materials": "an error in a change of 29%, against a bar of 9% and 24% for predicting no change"}}, "atoms_in_the_cell": {"Ge": 49, "Sb": 18, "Se": 33}, "density_g_per_cm3": 4.834, "youngs_modulus_gpa": null, "mean_coordination": 3.24, "mean_bond_length_angstrom": 2.54, "formation_energy_ev_per_atom": 0.002, "refractive_index": 4.013, "tauc_gap_ev": null, "bulk_modulus_gpa": null, "shear_modulus_gpa": null, "hse06_gap_between_levels_at_gamma_ev": 0.572, "failures": ["It gave no response to a field. As VASP had left it, its gap in r²SCAN is under 0.25 eV, which is too narrow for a finite field."], "structure_from_the_learned_potential": {"cubic_cell_side_angstrom": 14.086, "positions_angstrom": {"Ge": [[0.586, 7.659, 5.103], [13.813, 13.71, 10.092], [2.45, 7.579, 10.984], [7.287, 5.888, 7.229], [6.9, 13.466, 11.173], [6.211, 10.133, 6.352], [3.237, 11.545, 0.912], [1.261, 1.184, 2.498], [8.007, 9.854, 9.751], [11.406, 11.294, 1.368], [5.748, 6.846, 9.029], [7.55, 0.271, 13.373], [5.251, 11.705, 11.699], [8.171, 2.918, 12.0], [6.667, 12.331, 7.37], [1.161, 10.341, 0.296], [2.161, 9.773, 9.986], [2.069, 13.799, 6.58], [8.632, 5.06, 11.015], [9.236, 7.23, 6.474], [1.332, 10.992, 11.964], [12.631, 6.945, 9.306], [5.334, 6.044, 12.904], [5.056, 0.668, 2.298], [0.864, 9.662, 7.896], [11.117, 5.249, 8.168], [13.049, 11.162, 6.893], [8.792, 4.538, 8.638], [4.561, 4.367, 4.297], [9.93, 0.195, 13.915], [0.788, 11.167, 3.929], [1.874, 3.338, 5.631], [0.034, 6.95, 11.383], [10.779, 1.642, 9.473], [6.943, 6.748, 11.218], [5.921, 9.232, 8.591], [5.729, 9.69, 13.057], [13.046, 1.985, 6.401], [8.311, 10.175, 5.128], [0.885, 0.44, 13.178], [13.786, 11.749, 1.668], [4.367, 10.82, 9.615], [7.626, 2.428, 5.485], [9.742, 9.024, 8.18], [6.895, 4.753, 5.009], [11.853, 4.642, 13.211], [6.872, 2.682, 0.013], [12.649, 7.877, 0.747], [6.122, 4.952, 0.954]], "Sb": [[6.352, 1.858, 10.254], [9.8, 14.015, 6.148], [10.818, 12.882, 3.543], [7.952, 2.314, 2.475], [4.002, 10.499, 4.794], [3.123, 12.876, 12.69], [4.375, 1.435, 13.861], [8.559, 12.45, 9.341], [10.768, 2.109, 12.172], [5.547, 10.379, 1.633], [8.189, 11.844, 3.111], [8.245, 5.211, 2.703], [3.62, 7.981, 13.373], [3.419, 5.531, 9.567], [10.651, 1.313, 2.15], [8.186, 8.846, 12.228], [8.36, 1.926, 8.186], [7.055, 13.78, 5.1]], "Se": [[4.007, 5.022, 2.075], [2.935, 13.287, 2.61], [11.838, 9.204, 9.312], [11.939, 5.715, 1.331], [13.461, 0.031, 1.148], [0.716, 8.373, 1.645], [10.599, 6.192, 11.744], [12.778, 8.577, 12.565], [10.096, 2.398, 5.282], [0.416, 7.172, 7.662], [10.249, 11.974, 13.481], [1.908, 2.4, 0.319], [4.263, 8.54, 3.127], [12.45, 3.324, 8.641], [1.452, 12.758, 8.796], [10.019, 10.899, 6.678], [0.148, 1.68, 11.183], [6.386, 13.091, 0.908], [1.353, 1.993, 7.541], [0.065, 4.858, 12.432], [3.645, 2.117, 4.547], [13.07, 9.64, 4.868], [10.735, 9.051, 1.561], [13.307, 12.091, 11.759], [13.856, 3.689, 4.691], [3.061, 5.381, 5.874], [4.545, 12.869, 8.321], [11.926, 13.783, 8.645], [4.158, 4.304, 11.753], [8.987, 8.088, 4.291], [14.028, 13.08, 5.331], [11.144, 5.895, 5.897], [2.642, 8.856, 6.332]]}}, "structure_relaxed_by_dft": {"cubic_cell_side_angstrom": 14.212, "positions_angstrom": {"Ge": [[0.681, 7.729, 5.218], [13.979, 13.807, 10.177], [2.451, 7.686, 11.053], [7.367, 5.963, 7.287], [7.093, 13.304, 11.246], [6.244, 10.084, 6.381], [3.322, 11.769, 0.765], [1.304, 1.218, 2.48], [8.068, 9.856, 9.761], [11.506, 11.48, 1.357], [5.839, 6.859, 9.134], [7.327, 0.136, 13.454], [5.218, 11.781, 11.718], [8.342, 2.904, 12.247], [6.763, 12.291, 7.371], [1.208, 10.571, 0.27], [2.162, 9.898, 10.093], [2.026, 13.896, 6.605], [8.673, 5.027, 11.118], [9.392, 7.234, 6.576], [1.344, 11.164, 12.059], [12.732, 6.946, 9.428], [5.353, 6.193, 13.032], [5.081, 0.712, 1.993], [0.853, 9.763, 8.001], [11.252, 5.217, 8.317], [13.173, 11.215, 6.919], [8.861, 4.555, 8.703], [4.584, 4.529, 4.316], [9.761, 0.267, 14.074], [0.826, 11.29, 3.928], [1.88, 3.362, 5.622], [0.033, 7.004, 11.503], [10.935, 1.608, 9.654], [7.017, 6.784, 11.334], [5.971, 9.222, 8.632], [5.75, 9.824, 13.096], [13.136, 2.015, 6.493], [8.427, 10.115, 5.281], [0.876, 0.437, 13.418], [13.889, 11.891, 1.682], [4.414, 10.826, 9.636], [7.499, 2.46, 5.552], [9.876, 9.026, 8.264], [6.918, 4.851, 5.069], [11.962, 4.695, 13.336], [6.947, 3.047, 0.124], [12.796, 8.026, 0.725], [6.236, 5.24, 0.981]], "Sb": [[6.579, 1.668, 10.508], [9.732, 0.064, 6.221], [10.89, 12.93, 3.593], [7.897, 2.4, 2.565], [3.942, 10.658, 4.91], [3.135, 13.085, 12.642], [4.903, 1.563, 13.573], [8.683, 12.394, 9.337], [10.922, 2.105, 12.401], [5.546, 10.48, 1.577], [8.269, 11.798, 3.312], [8.293, 5.314, 2.827], [3.639, 8.16, 13.404], [3.476, 5.632, 9.674], [10.551, 1.254, 2.245], [8.196, 8.945, 12.261], [8.47, 1.916, 8.344], [7.061, 13.789, 5.151]], "Se": [[4.098, 5.083, 2.043], [3.054, 13.416, 2.534], [11.942, 9.2, 9.453], [11.997, 5.883, 1.278], [13.505, 0.059, 1.336], [0.742, 8.563, 1.597], [10.676, 6.151, 11.774], [12.843, 8.635, 12.648], [9.994, 2.524, 5.381], [0.411, 7.278, 7.765], [10.245, 12.191, 13.671], [1.901, 2.34, 0.354], [4.015, 8.786, 3.139], [12.601, 3.317, 8.813], [1.518, 12.91, 8.857], [10.147, 10.893, 6.782], [0.244, 1.607, 11.293], [6.633, 13.144, 1.182], [1.326, 1.992, 7.521], [0.07, 4.933, 12.591], [3.702, 2.254, 4.511], [13.281, 9.711, 4.879], [10.864, 9.214, 1.501], [13.381, 12.093, 11.704], [13.95, 3.704, 4.759], [3.011, 5.44, 5.894], [4.623, 12.843, 8.291], [12.139, 13.959, 8.674], [4.199, 4.427, 11.855], [9.271, 8.107, 4.395], [14.091, 13.125, 5.398], [11.334, 5.911, 6.061], [2.683, 8.915, 6.468]]}}, "structure_as_vasp_had_left_it": {"cubic_cell_side_angstrom": 14.217, "positions_angstrom": {"Ge": [[0.675, 7.719, 5.236], [14.012, 13.88, 10.145], [2.473, 7.71, 11.078], [7.318, 5.983, 7.265], [7.222, 13.382, 11.352], [6.215, 10.157, 6.412], [3.288, 11.676, 0.852], [1.291, 1.11, 2.534], [8.083, 9.857, 9.777], [11.512, 11.411, 1.45], [5.792, 6.882, 9.13], [7.602, 0.265, 13.538], [5.332, 11.83, 11.822], [8.355, 2.968, 12.223], [6.767, 12.354, 7.419], [1.18, 10.495, 0.264], [2.212, 9.93, 10.102], [2.056, 13.912, 6.605], [8.661, 5.087, 11.081], [9.304, 7.271, 6.477], [1.365, 11.169, 12.076], [12.696, 7.007, 9.403], [5.361, 6.124, 13.056], [5.078, 0.664, 2.144], [0.871, 9.778, 8.012], [11.221, 5.307, 8.225], [13.166, 11.218, 6.942], [8.854, 4.619, 8.67], [4.584, 4.467, 4.312], [10.004, 0.226, 14.178], [0.837, 11.265, 3.968], [1.856, 3.366, 5.611], [0.023, 7.098, 11.441], [10.942, 1.746, 9.595], [6.961, 6.803, 11.336], [5.967, 9.261, 8.66], [5.75, 9.809, 13.177], [13.114, 2.031, 6.46], [8.314, 10.16, 5.158], [0.859, 0.374, 13.318], [13.902, 11.812, 1.711], [4.469, 10.903, 9.72], [7.566, 2.44, 5.556], [9.832, 9.021, 8.207], [6.912, 4.805, 5.07], [11.96, 4.744, 13.177], [6.948, 2.754, 0.081], [12.777, 7.983, 0.662], [6.252, 5.032, 0.966]], "Sb": [[6.624, 1.676, 10.517], [9.736, 0.005, 6.299], [10.914, 12.873, 3.706], [8.043, 2.337, 2.532], [3.948, 10.67, 4.93], [3.197, 13.045, 12.781], [4.438, 1.575, 13.854], [8.734, 12.4, 9.355], [10.934, 2.152, 12.4], [5.548, 10.461, 1.675], [8.233, 11.947, 3.233], [8.336, 5.247, 2.839], [3.657, 8.117, 13.453], [3.433, 5.634, 9.679], [10.751, 1.218, 2.368], [8.194, 8.931, 12.287], [8.411, 1.981, 8.285], [7.045, 13.859, 5.181]], "Se": [[4.109, 5.056, 2.043], [3.005, 13.368, 2.595], [11.942, 9.285, 9.335], [11.972, 5.813, 1.157], [13.551, 14.192, 1.274], [0.725, 8.454, 1.548], [10.642, 6.255, 11.737], [12.816, 8.689, 12.617], [10.075, 2.466, 5.428], [0.419, 7.292, 7.784], [10.366, 12.139, 13.714], [1.916, 2.315, 0.355], [4.064, 8.75, 3.188], [12.628, 3.428, 8.721], [1.538, 12.93, 8.871], [10.037, 10.895, 6.702], [0.323, 1.671, 11.263], [6.48, 13.149, 0.944], [1.313, 1.99, 7.512], [0.064, 4.992, 12.488], [3.648, 2.204, 4.497], [13.267, 9.698, 4.915], [10.883, 9.136, 1.547], [13.452, 12.245, 11.802], [13.943, 3.717, 4.723], [3.024, 5.423, 5.887], [4.656, 12.937, 8.398], [12.144, 14.04, 8.686], [4.18, 4.396, 11.854], [9.08, 8.102, 4.274], [14.125, 13.141, 5.39], [11.252, 5.955, 5.946], [2.687, 8.916, 6.476]]}}, "notes_on_the_results": {"why_null": "Values of tauc_gap_ev that aren't known to be sound are left out. Values of youngs_modulus_gpa, bulk_modulus_gpa and shear_modulus_gpa that aren't known to be sound are left out."}, "run_times": ["melt and quench on a learned NEP in LAMMPS, and an anneal on PET-MAD-S 1.6, 6 runs (100 atoms): 858 to 1,208 s each on 4 vCPUs (AMD EPYC, Intel Xeon).", "r²SCAN+rVV10 relaxation in our DFT code, 6 runs (100 atoms): 87 to 354 s each on 8 vCPUs (AMD EPYC).", "r²SCAN optical spectrum and HSE06 levels in our DFT code, 6 runs (100 atoms): 103 to 169 s each on 16 vCPUs (AMD EPYC, Intel Xeon)."]}